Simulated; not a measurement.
{"formula": "NiAl", "space_group": "Pm-3m", "property": "core-level binding energy in X-ray photoemission", "of": {"line": "Al 2p3/2"}, "method": {"name": "HSE06 without the valence electrons' spin–orbit coupling, with a core electron lifted to the Fermi level on one atom in a supercell of 32 atoms, and the valence electrons relaxed (ΔSCF)", "program": "dft", "known_error": "In our tests without moments, this calculation in HSE06 missed 25 measured lines of B to Ti by 0.45 eV on average, mostly on the low side."}, "notes": ["The energies are the calculation's own, with no measured line to set their scale. In the supercell, the DFT code's search for a lower state of the electrons was off. Satellites, vibrations and surfaces are left out."], "caution": "The crystal's structure or ground state is in some doubt; see the notes after the results.", "values": {"binding_energy_from_the_fermi_level_eV": 72.58, "counted_from": "the Fermi level"}, "structure": {"cell": {"a": 2.863}, "sites": [["Ni", "1a", 0, 0, 0], ["Al", "1b", 0.5, 0.5, 0.5]], "relaxed_in": "r²SCAN", "starting_structure": "a measured one from the Crystallography Open Database"}, "ground_state": {"method": "r²SCAN", "program": "dft", "energy_above_hull_meV_per_atom": 0, "magnetic_order": "none"}, "notes_on_the_results": {"notes": ["The same calculation in plain r²SCAN gives 74.11 eV. Part of that difference is the core's own, and alike in all of the element's crystals.", "The remaining notes are on the crystal's structure and ground state.", "Learned potentials relaxed some other structures of this formula and put them higher, and DFT didn't calculate them, so one may still be lower."]}, "run_times": {"this_property": ["HSE06 single point (2 atoms, 1,024 k-points): 14 s on 16 vCPUs (AMD EPYC).", "HSE06 ΔSCF core-level binding energy from a ground state and a spin-polarised core-hole run (32 atoms, 4×4×4 k-mesh): 5.8 min on 16 vCPUs (AMD EPYC).", "r²SCAN single point (2 atoms, 1,024 k-points): 6 s on 4 vCPUs (AMD EPYC).", "r²SCAN ΔSCF core-level binding energy from a ground state and a spin-polarised core-hole run (32 atoms, 4×4×4 k-mesh): 24 s on 16 vCPUs (AMD EPYC).", "Together these used 1.7 vCPU-hours."]}}